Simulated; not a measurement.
{"formula": "Ba2ZnGa4Ge3", "space_group": "P-4m2", "property": "electric field gradients and quadrupole couplings", "method": {"name": "r²SCAN", "program": "dft", "known_error": "In our tests on 74 crystals, 83 quadrupole couplings of various elements lay typically 10% from the measured ones, and within 25% four times in five, though small ones can be far off."}, "notes": ["The gradients are for atoms at rest. Vzz is the tensor's principal value of largest size. A coupling is the size of eQVzz/h, for the isotope's tabulated quadrupole moment Q (Stone, IAEA, INDC(NDS)-0833, 2021). A site's number counts its element's sites in the structure's order."], "caution": "Some of these results are doubtful; see the notes after them.", "values": {"sites": {"Ba": {"Vzz_1e21_V_per_m2": -1.92, "asymmetry": 0.96, "isotope": "137Ba", "quadrupole_coupling_size_MHz": 11.0, "highest_NQR_line_MHz": 6.29}, "Zn": {"Vzz_1e21_V_per_m2": -3.57, "asymmetry": 0.0, "isotope": "67Zn", "quadrupole_coupling_size_MHz": 10.5, "highest_NQR_line_MHz": 3.16}, "Ga1": {"Vzz_1e21_V_per_m2": -3.34, "asymmetry": 0.0, "Vzz_axis": "along c", "isotope": "69Ga", "quadrupole_coupling_size_MHz": 13.8, "highest_NQR_line_MHz": 6.91}, "Ga2": {"Vzz_1e21_V_per_m2": -3.16, "asymmetry": 0.0, "Vzz_axis": "along c", "isotope": "69Ga", "quadrupole_coupling_size_MHz": 13.1, "highest_NQR_line_MHz": 6.54}, "Ga3": {"Vzz_1e21_V_per_m2": -5.27, "asymmetry": 0.24, "Vzz_axis": "at right angles to c", "isotope": "69Ga", "quadrupole_coupling_size_MHz": 21.8, "highest_NQR_line_MHz": 11.0}, "Ge1": {"Vzz_1e21_V_per_m2": -12.6, "asymmetry": 0.0, "isotope": "73Ge", "quadrupole_coupling_size_MHz": 59.8, "highest_NQR_line_MHz": 9.97}, "Ge2": {"Vzz_1e21_V_per_m2": -0.9, "asymmetry": 0.36, "isotope": "73Ge", "quadrupole_coupling_size_MHz": 4.26, "highest_NQR_line_MHz": 0.703}}}, "structure": {"cell": {"a": 4.701, "c": 10.235}, "sites": [["Ba", "2g", 0, 0.5, 0.245], ["Zn", "1a", 0, 0, 0], ["Ga", "1c", 0.5, 0.5, 0.5], ["Ga", "1d", 0, 0, 0.5], ["Ga", "2g", 0, 0.5, 0.8789], ["Ge", "1b", 0.5, 0.5, 0], ["Ge", "2g", 0, 0.5, 0.6239]], "relaxed_in": "r²SCAN", "starting_structure": "a calculated one from the Alexandria database"}, "ground_state": {"method": "r²SCAN", "program": "dft", "energy_above_hull_meV_per_atom": 70, "magnetic_order": "none"}, "notes_on_the_results": {"notes": ["By Löwdin's projections, Ga1's p orbital along the axis of Vzz holds 0.70 electrons, and the two across it 0.59 each on average; Ga2's p orbital along the axis of Vzz holds 0.68 electrons, and the two across it 0.59 each on average; Ga3's p orbital along the axis of Vzz holds 0.99 electrons, and the two across it 0.68 each on average. These counts move charge from anions to cations, so they compare only between sites with like neighbours, and to about 0.03 electron. In our tests such counts followed large changes of a gradient, but not always those of about 10%.", "At Ba, Zn, Ge1 and Ge2, a coarser mesh of k-points may change the gradient by up to a quarter, or by 0.04 × 10²¹ V/m² where it is small.", "Where the asymmetry is near 1, Vzz's sign and axis say little."]}, "run_times": {"this_property": ["r²SCAN single point with electric field gradients (10 atoms, 1,800 k-points): 29 s on 16 vCPUs (AMD EPYC).", "r²SCAN single point with electric field gradients (10 atoms, 800 k-points): 57 s on 4 vCPUs (AMD EPYC).", "r²SCAN single point (10 atoms, 384 k-points): 24 s on 4 vCPUs (AMD EPYC).", "Together these used 13 vCPU-minutes."]}}